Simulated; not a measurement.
{"series": "A molecule breaks one of a surface atom's bonds (the etchant: HCl; the proton's relay: none; the surface: β-Si₃N₄(0001) with 6.0 NH₂ and 6.0 NH per nm²; the site: 1; the bond: to *N (a back bond); the atom's end groups: F₃; the atom's bonds to the solid: 1; the earlier steps: 2 × HF)", "what_changes": "the reacting element", "about": "These values are gathered from the members' own records, and the series may have further members that aren't given here. A pair of members is compared in the methods that have both. The methods disagree on it if two put it in opposite orders, each by more than any stated margin, and it's otherwise too close to tell if one is within that margin. Signs are counted likewise. A percentage is null where the mean size is within the margin. Agreement between methods doesn't show that they're right.", "quantities": [{"quantity": "the barrier from the lowest earlier minimum on the surface to the saddle, in eV", "methods_and_checks": [{"for": ["Hf"], "about": "Plane-wave PAW DFT on slabs in the DFT code, with no zero-point terms. A learned potential proposed the structures, r²SCAN+rVV10 converged them, and any other method is a single point on those. Where 17 saddles from the same search were set against experiments, mostly for small molecules on silicon and metals, r²SCAN+rVV10's energy from the gas was off by 0.38 eV on average (70% of their mean size), and too low in 16. Against seven measured activation energies of eliminations from silanes, halodisilanes and germanes in the gas, r²SCAN+rVV10 with zero-point terms was off by 0.18 eV on average (8%), and missed our mark on the changes between like reactions (0.28 eV off, or about 100% of their mean size). On those molecules ωB97M-V (7%) and CCSD(T) (5%) met our marks. The highest step of one atom's removal didn't predict the measured activation energies of eight whole etches of Si and SiO₂, and missed our mark. Three of those, all by halogens or their atoms, had a stage for which no path to a stable product was found, and the other five were off by 0.8 eV on average (about 80%). RPBE has no dispersion term, so can put a state that dispersion binds, as it does a large adsorbed molecule, far too high. The methods' agreement is therefore also counted without it."}, {"for": ["Si"], "about": "Plane-wave PAW DFT on slabs in the DFT code, with no zero-point terms. A learned potential proposed the structures, r²SCAN+rVV10 converged them, and any other method is a single point on those. Where 17 saddles from the same search were set against experiments, mostly for small molecules on silicon and metals, r²SCAN+rVV10's energy from the gas was off by 0.38 eV on average (70% of their mean size), and too low in 16. Against seven measured activation energies of eliminations from silanes, halodisilanes and germanes in the gas, r²SCAN+rVV10 with zero-point terms was off by 0.18 eV on average (8%), and missed our mark on the changes between like reactions (0.28 eV off, or about 100% of their mean size). On those molecules ωB97M-V (7%) and CCSD(T) (5%) met our marks. The highest step of one atom's removal didn't predict the measured activation energies of eight whole etches of Si and SiO₂, and missed our mark. Three of those, all by halogens or their atoms, had a stage for which no path to a stable product was found, and the other five were off by 0.8 eV on average (about 80%). RPBE has no dispersion term, so can put a state that dispersion binds, as it does a large adsorbed molecule, far too high. The methods' agreement is therefore also counted without it. A value “on a cluster” is a hybrid's on the slab, corrected to the named method on a cluster that is cut from it, and so isn't independent of that hybrid's."}], "members": [{"member": "Hf", "note": "Its own record lists a doubt. In its adsorbed complex a proton is shared or has passed to a base.", "r²SCAN+rVV10": 1.74, "HSE06-D3(BJ)": 1.82, "rev-vdW-DF2": 1.67, "RPBE": 1.65, "ωB97M-V": 1.85}, {"member": "Si", "note": "Its own record lists a doubt. In its adsorbed complex a proton is shared or has passed to a base. It counts from a form of the surface 0.13 eV below the prepared one.", "r²SCAN+rVV10": 1.44, "CCSD(T) on a cluster": 1.42, "HSE06-D3(BJ)": 1.49, "rev-vdW-DF2": 1.33, "RPBE": 1.33, "ωB97M-V": 1.47}], "agreement": {"margin": 0.03, "all methods but RPBE and CCSD(T) on a cluster": {"on_each_member's_sign": {"agree": 2, "disagree": 0}, "on_each_pair's_order": {"agree": 1, "disagree": 0}}, "all methods": {"on_each_member's_sign": {"agree": 2, "disagree": 0}, "on_each_pair's_order": {"agree": 1, "disagree": 0}}, "HSE06-D3(BJ) against r²SCAN+rVV10": {"on_each_member's_sign": {"agree": 2, "disagree": 0}, "on_each_pair's_order": {"agree": 1, "disagree": 0}, "mean_difference": 0.065, "mean_absolute_difference_as_percent_of_the_mean_size": 4.1, "mean_absolute_difference_in_changes_between_members_as_percent_of_their_mean_size": 10.0}, "rev-vdW-DF2 against r²SCAN+rVV10": {"on_each_member's_sign": {"agree": 2, "disagree": 0}, "on_each_pair's_order": {"agree": 1, "disagree": 0}, "mean_difference": -0.09, "mean_absolute_difference_as_percent_of_the_mean_size": 5.7, "mean_absolute_difference_in_changes_between_members_as_percent_of_their_mean_size": 13.3}, "ωB97M-V against r²SCAN+rVV10": {"on_each_member's_sign": {"agree": 2, "disagree": 0}, "on_each_pair's_order": {"agree": 1, "disagree": 0}, "mean_difference": 0.07, "mean_absolute_difference_as_percent_of_the_mean_size": 4.4, "mean_absolute_difference_in_changes_between_members_as_percent_of_their_mean_size": 26.7}, "RPBE against r²SCAN+rVV10": {"on_each_member's_sign": {"agree": 2, "disagree": 0}, "on_each_pair's_order": {"agree": 1, "disagree": 0}, "mean_difference": -0.1, "mean_absolute_difference_as_percent_of_the_mean_size": 6.3, "mean_absolute_difference_in_changes_between_members_as_percent_of_their_mean_size": 6.7}}}, {"quantity": "the largest rise on the whole way from the reactants to the products, any desorption included, in eV", "methods_and_checks": [{"for": ["Hf"], "about": "Plane-wave PAW DFT on slabs in the DFT code, with no zero-point terms. A learned potential proposed the structures, r²SCAN+rVV10 converged them, and any other method is a single point on those. Where 17 saddles from the same search were set against experiments, mostly for small molecules on silicon and metals, r²SCAN+rVV10's energy from the gas was off by 0.38 eV on average (70% of their mean size), and too low in 16. Against seven measured activation energies of eliminations from silanes, halodisilanes and germanes in the gas, r²SCAN+rVV10 with zero-point terms was off by 0.18 eV on average (8%), and missed our mark on the changes between like reactions (0.28 eV off, or about 100% of their mean size). On those molecules ωB97M-V (7%) and CCSD(T) (5%) met our marks. The highest step of one atom's removal didn't predict the measured activation energies of eight whole etches of Si and SiO₂, and missed our mark. Three of those, all by halogens or their atoms, had a stage for which no path to a stable product was found, and the other five were off by 0.8 eV on average (about 80%). RPBE has no dispersion term, so can put a state that dispersion binds, as it does a large adsorbed molecule, far too high. The methods' agreement is therefore also counted without it."}, {"for": ["Si"], "about": "Plane-wave PAW DFT on slabs in the DFT code, with no zero-point terms. A learned potential proposed the structures, r²SCAN+rVV10 converged them, and any other method is a single point on those. Where 17 saddles from the same search were set against experiments, mostly for small molecules on silicon and metals, r²SCAN+rVV10's energy from the gas was off by 0.38 eV on average (70% of their mean size), and too low in 16. Against seven measured activation energies of eliminations from silanes, halodisilanes and germanes in the gas, r²SCAN+rVV10 with zero-point terms was off by 0.18 eV on average (8%), and missed our mark on the changes between like reactions (0.28 eV off, or about 100% of their mean size). On those molecules ωB97M-V (7%) and CCSD(T) (5%) met our marks. The highest step of one atom's removal didn't predict the measured activation energies of eight whole etches of Si and SiO₂, and missed our mark. Three of those, all by halogens or their atoms, had a stage for which no path to a stable product was found, and the other five were off by 0.8 eV on average (about 80%). RPBE has no dispersion term, so can put a state that dispersion binds, as it does a large adsorbed molecule, far too high. The methods' agreement is therefore also counted without it. A value “on a cluster” is a hybrid's on the slab, corrected to the named method on a cluster that is cut from it, and so isn't independent of that hybrid's."}], "members": [{"member": "Hf", "note": "Its own record lists a doubt. In its adsorbed complex a proton is shared or has passed to a base.", "r²SCAN+rVV10": 2.27, "HSE06-D3(BJ)": 2.27, "rev-vdW-DF2": 1.84, "RPBE": 1.65, "ωB97M-V": 2.33}, {"member": "Si", "note": "Its own record lists a doubt. In its adsorbed complex a proton is shared or has passed to a base. It counts from a form of the surface 0.13 eV below the prepared one.", "r²SCAN+rVV10": 1.44, "CCSD(T) on a cluster": 1.42, "HSE06-D3(BJ)": 1.49, "rev-vdW-DF2": 1.33, "RPBE": 1.33, "ωB97M-V": 1.47}], "agreement": {"margin": 0.03, "all methods but RPBE and CCSD(T) on a cluster": {"on_each_member's_sign": {"agree": 2, "disagree": 0}, "on_each_pair's_order": {"agree": 1, "disagree": 0}}, "all methods": {"on_each_member's_sign": {"agree": 2, "disagree": 0}, "on_each_pair's_order": {"agree": 1, "disagree": 0}}, "HSE06-D3(BJ) against r²SCAN+rVV10": {"on_each_member's_sign": {"agree": 2, "disagree": 0}, "on_each_pair's_order": {"agree": 1, "disagree": 0}, "mean_difference": 0.025, "mean_absolute_difference_as_percent_of_the_mean_size": 1.3, "mean_absolute_difference_in_changes_between_members_as_percent_of_their_mean_size": 6.0}, "rev-vdW-DF2 against r²SCAN+rVV10": {"on_each_member's_sign": {"agree": 2, "disagree": 0}, "on_each_pair's_order": {"agree": 1, "disagree": 0}, "mean_difference": -0.27, "mean_absolute_difference_as_percent_of_the_mean_size": 14.6, "mean_absolute_difference_in_changes_between_members_as_percent_of_their_mean_size": 38.6}, "ωB97M-V against r²SCAN+rVV10": {"on_each_member's_sign": {"agree": 2, "disagree": 0}, "on_each_pair's_order": {"agree": 1, "disagree": 0}, "mean_difference": 0.045, "mean_absolute_difference_as_percent_of_the_mean_size": 2.4, "mean_absolute_difference_in_changes_between_members_as_percent_of_their_mean_size": 3.6}, "RPBE against r²SCAN+rVV10": {"on_each_member's_sign": {"agree": 2, "disagree": 0}, "on_each_pair's_order": {"agree": 1, "disagree": 0}, "mean_difference": -0.365, "mean_absolute_difference_as_percent_of_the_mean_size": 19.7, "mean_absolute_difference_in_changes_between_members_as_percent_of_their_mean_size": 61.4}}}, {"quantity": "the saddle's energy from the gas, in eV", "methods_and_checks": [{"for": ["Hf"], "about": "Plane-wave PAW DFT on slabs in the DFT code, with no zero-point terms. A learned potential proposed the structures, r²SCAN+rVV10 converged them, and any other method is a single point on those. Where 17 saddles from the same search were set against experiments, mostly for small molecules on silicon and metals, r²SCAN+rVV10's energy from the gas was off by 0.38 eV on average (70% of their mean size), and too low in 16. Against seven measured activation energies of eliminations from silanes, halodisilanes and germanes in the gas, r²SCAN+rVV10 with zero-point terms was off by 0.18 eV on average (8%), and missed our mark on the changes between like reactions (0.28 eV off, or about 100% of their mean size). On those molecules ωB97M-V (7%) and CCSD(T) (5%) met our marks. The highest step of one atom's removal didn't predict the measured activation energies of eight whole etches of Si and SiO₂, and missed our mark. Three of those, all by halogens or their atoms, had a stage for which no path to a stable product was found, and the other five were off by 0.8 eV on average (about 80%). RPBE has no dispersion term, so can put a state that dispersion binds, as it does a large adsorbed molecule, far too high. The methods' agreement is therefore also counted without it."}, {"for": ["Si"], "about": "Plane-wave PAW DFT on slabs in the DFT code, with no zero-point terms. A learned potential proposed the structures, r²SCAN+rVV10 converged them, and any other method is a single point on those. Where 17 saddles from the same search were set against experiments, mostly for small molecules on silicon and metals, r²SCAN+rVV10's energy from the gas was off by 0.38 eV on average (70% of their mean size), and too low in 16. Against seven measured activation energies of eliminations from silanes, halodisilanes and germanes in the gas, r²SCAN+rVV10 with zero-point terms was off by 0.18 eV on average (8%), and missed our mark on the changes between like reactions (0.28 eV off, or about 100% of their mean size). On those molecules ωB97M-V (7%) and CCSD(T) (5%) met our marks. The highest step of one atom's removal didn't predict the measured activation energies of eight whole etches of Si and SiO₂, and missed our mark. Three of those, all by halogens or their atoms, had a stage for which no path to a stable product was found, and the other five were off by 0.8 eV on average (about 80%). RPBE has no dispersion term, so can put a state that dispersion binds, as it does a large adsorbed molecule, far too high. The methods' agreement is therefore also counted without it. A value “on a cluster” is a hybrid's on the slab, corrected to the named method on a cluster that is cut from it, and so isn't independent of that hybrid's."}], "members": [{"member": "Hf", "note": "Its own record lists a doubt. In its adsorbed complex a proton is shared or has passed to a base.", "r²SCAN+rVV10": 0.62, "HSE06-D3(BJ)": 0.69, "rev-vdW-DF2": 0.68, "RPBE": 1.16, "ωB97M-V": 0.84}, {"member": "Si", "note": "Its own record lists a doubt. In its adsorbed complex a proton is shared or has passed to a base. It counts from a form of the surface 0.13 eV below the prepared one.", "r²SCAN+rVV10": 0.31, "CCSD(T) on a cluster": 0.46, "HSE06-D3(BJ)": 0.35, "rev-vdW-DF2": 0.32, "RPBE": 0.84, "ωB97M-V": 0.45}], "agreement": {"margin": 0.03, "all methods but RPBE and CCSD(T) on a cluster": {"on_each_member's_sign": {"agree": 2, "disagree": 0}, "on_each_pair's_order": {"agree": 1, "disagree": 0}}, "all methods": {"on_each_member's_sign": {"agree": 2, "disagree": 0}, "on_each_pair's_order": {"agree": 1, "disagree": 0}}, "HSE06-D3(BJ) against r²SCAN+rVV10": {"on_each_member's_sign": {"agree": 2, "disagree": 0}, "on_each_pair's_order": {"agree": 1, "disagree": 0}, "mean_difference": 0.055, "mean_absolute_difference_as_percent_of_the_mean_size": 11.8, "mean_absolute_difference_in_changes_between_members_as_percent_of_their_mean_size": 9.7}, "rev-vdW-DF2 against r²SCAN+rVV10": {"on_each_member's_sign": {"agree": 2, "disagree": 0}, "on_each_pair's_order": {"agree": 1, "disagree": 0}, "mean_difference": 0.035, "mean_absolute_difference_as_percent_of_the_mean_size": 7.5, "mean_absolute_difference_in_changes_between_members_as_percent_of_their_mean_size": 16.1}, "ωB97M-V against r²SCAN+rVV10": {"on_each_member's_sign": {"agree": 2, "disagree": 0}, "on_each_pair's_order": {"agree": 1, "disagree": 0}, "mean_difference": 0.18, "mean_absolute_difference_as_percent_of_the_mean_size": 38.7, "mean_absolute_difference_in_changes_between_members_as_percent_of_their_mean_size": 25.8}, "RPBE against r²SCAN+rVV10": {"on_each_member's_sign": {"agree": 2, "disagree": 0}, "on_each_pair's_order": {"agree": 1, "disagree": 0}, "mean_difference": 0.535, "mean_absolute_difference_as_percent_of_the_mean_size": 115.1, "mean_absolute_difference_in_changes_between_members_as_percent_of_their_mean_size": 3.2}}}, {"quantity": "the adsorption energy, in eV", "methods_and_checks": [{"for": ["Hf"], "about": "Plane-wave PAW DFT on slabs in the DFT code, with no zero-point terms. A learned potential proposed the structures, r²SCAN+rVV10 converged them, and any other method is a single point on those. Where 17 saddles from the same search were set against experiments, mostly for small molecules on silicon and metals, r²SCAN+rVV10's energy from the gas was off by 0.38 eV on average (70% of their mean size), and too low in 16. Against seven measured activation energies of eliminations from silanes, halodisilanes and germanes in the gas, r²SCAN+rVV10 with zero-point terms was off by 0.18 eV on average (8%), and missed our mark on the changes between like reactions (0.28 eV off, or about 100% of their mean size). On those molecules ωB97M-V (7%) and CCSD(T) (5%) met our marks. The highest step of one atom's removal didn't predict the measured activation energies of eight whole etches of Si and SiO₂, and missed our mark. Three of those, all by halogens or their atoms, had a stage for which no path to a stable product was found, and the other five were off by 0.8 eV on average (about 80%). RPBE has no dispersion term, so can put a state that dispersion binds, as it does a large adsorbed molecule, far too high. The methods' agreement is therefore also counted without it."}, {"for": ["Si"], "about": "Plane-wave PAW DFT on slabs in the DFT code, with no zero-point terms. A learned potential proposed the structures, r²SCAN+rVV10 converged them, and any other method is a single point on those. Where 17 saddles from the same search were set against experiments, mostly for small molecules on silicon and metals, r²SCAN+rVV10's energy from the gas was off by 0.38 eV on average (70% of their mean size), and too low in 16. Against seven measured activation energies of eliminations from silanes, halodisilanes and germanes in the gas, r²SCAN+rVV10 with zero-point terms was off by 0.18 eV on average (8%), and missed our mark on the changes between like reactions (0.28 eV off, or about 100% of their mean size). On those molecules ωB97M-V (7%) and CCSD(T) (5%) met our marks. The highest step of one atom's removal didn't predict the measured activation energies of eight whole etches of Si and SiO₂, and missed our mark. Three of those, all by halogens or their atoms, had a stage for which no path to a stable product was found, and the other five were off by 0.8 eV on average (about 80%). RPBE has no dispersion term, so can put a state that dispersion binds, as it does a large adsorbed molecule, far too high. The methods' agreement is therefore also counted without it. A value “on a cluster” is a hybrid's on the slab, corrected to the named method on a cluster that is cut from it, and so isn't independent of that hybrid's."}], "members": [{"member": "Hf", "note": "Its own record lists a doubt. In its adsorbed complex a proton is shared or has passed to a base.", "r²SCAN+rVV10": -1.12, "HSE06-D3(BJ)": -1.13, "rev-vdW-DF2": -0.99, "RPBE": -0.49, "ωB97M-V": -1.02}, {"member": "Si", "note": "Its own record lists a doubt. In its adsorbed complex a proton is shared or has passed to a base. It counts from a form of the surface 0.13 eV below the prepared one.", "r²SCAN+rVV10": -1.13, "CCSD(T) on a cluster": -0.96, "HSE06-D3(BJ)": -1.14, "rev-vdW-DF2": -1.01, "RPBE": -0.49, "ωB97M-V": -1.02}], "agreement": {"margin": 0.03, "all methods but RPBE and CCSD(T) on a cluster": {"on_each_member's_sign": {"agree": 2, "disagree": 0}, "on_each_pair's_order": {"agree": 0, "disagree": 0, "too_close_to_tell": 1}}, "all methods": {"on_each_member's_sign": {"agree": 2, "disagree": 0}, "on_each_pair's_order": {"agree": 0, "disagree": 0, "too_close_to_tell": 1}}, "HSE06-D3(BJ) against r²SCAN+rVV10": {"on_each_member's_sign": {"agree": 2, "disagree": 0}, "on_each_pair's_order": {"agree": 0, "disagree": 0, "too_close_to_tell": 1}, "mean_difference": -0.01, "mean_absolute_difference_as_percent_of_the_mean_size": 0.9, "mean_absolute_difference_in_changes_between_members_as_percent_of_their_mean_size": null}, "rev-vdW-DF2 against r²SCAN+rVV10": {"on_each_member's_sign": {"agree": 2, "disagree": 0}, "on_each_pair's_order": {"agree": 0, "disagree": 0, "too_close_to_tell": 1}, "mean_difference": 0.125, "mean_absolute_difference_as_percent_of_the_mean_size": 11.1, "mean_absolute_difference_in_changes_between_members_as_percent_of_their_mean_size": null}, "ωB97M-V against r²SCAN+rVV10": {"on_each_member's_sign": {"agree": 2, "disagree": 0}, "on_each_pair's_order": {"agree": 0, "disagree": 0, "too_close_to_tell": 1}, "mean_difference": 0.105, "mean_absolute_difference_as_percent_of_the_mean_size": 9.3, "mean_absolute_difference_in_changes_between_members_as_percent_of_their_mean_size": null}, "RPBE against r²SCAN+rVV10": {"on_each_member's_sign": {"agree": 2, "disagree": 0}, "on_each_pair's_order": {"agree": 0, "disagree": 0, "too_close_to_tell": 1}, "mean_difference": 0.635, "mean_absolute_difference_as_percent_of_the_mean_size": 56.4, "mean_absolute_difference_in_changes_between_members_as_percent_of_their_mean_size": null}}}, {"quantity": "the reaction energy, in eV", "methods_and_checks": [{"for": ["Hf"], "about": "Plane-wave PAW DFT on slabs in the DFT code, with no zero-point terms. A learned potential proposed the structures, r²SCAN+rVV10 converged them, and any other method is a single point on those. Where 17 saddles from the same search were set against experiments, mostly for small molecules on silicon and metals, r²SCAN+rVV10's energy from the gas was off by 0.38 eV on average (70% of their mean size), and too low in 16. Against seven measured activation energies of eliminations from silanes, halodisilanes and germanes in the gas, r²SCAN+rVV10 with zero-point terms was off by 0.18 eV on average (8%), and missed our mark on the changes between like reactions (0.28 eV off, or about 100% of their mean size). On those molecules ωB97M-V (7%) and CCSD(T) (5%) met our marks. The highest step of one atom's removal didn't predict the measured activation energies of eight whole etches of Si and SiO₂, and missed our mark. Three of those, all by halogens or their atoms, had a stage for which no path to a stable product was found, and the other five were off by 0.8 eV on average (about 80%). RPBE has no dispersion term, so can put a state that dispersion binds, as it does a large adsorbed molecule, far too high. The methods' agreement is therefore also counted without it."}, {"for": ["Si"], "about": "Plane-wave PAW DFT on slabs in the DFT code, with no zero-point terms. A learned potential proposed the structures, r²SCAN+rVV10 converged them, and any other method is a single point on those. Where 17 saddles from the same search were set against experiments, mostly for small molecules on silicon and metals, r²SCAN+rVV10's energy from the gas was off by 0.38 eV on average (70% of their mean size), and too low in 16. Against seven measured activation energies of eliminations from silanes, halodisilanes and germanes in the gas, r²SCAN+rVV10 with zero-point terms was off by 0.18 eV on average (8%), and missed our mark on the changes between like reactions (0.28 eV off, or about 100% of their mean size). On those molecules ωB97M-V (7%) and CCSD(T) (5%) met our marks. The highest step of one atom's removal didn't predict the measured activation energies of eight whole etches of Si and SiO₂, and missed our mark. Three of those, all by halogens or their atoms, had a stage for which no path to a stable product was found, and the other five were off by 0.8 eV on average (about 80%). RPBE has no dispersion term, so can put a state that dispersion binds, as it does a large adsorbed molecule, far too high. The methods' agreement is therefore also counted without it. A value “on a cluster” is a hybrid's on the slab, corrected to the named method on a cluster that is cut from it, and so isn't independent of that hybrid's."}], "members": [{"member": "Hf", "note": "Its own record lists a doubt. In its adsorbed complex a proton is shared or has passed to a base.", "r²SCAN+rVV10": 0.67, "HSE06-D3(BJ)": 0.77, "rev-vdW-DF2": 0.46, "RPBE": -0.35, "ωB97M-V": 0.76}, {"member": "Si", "note": "Its own record lists a doubt. In its adsorbed complex a proton is shared or has passed to a base. It counts from a form of the surface 0.13 eV below the prepared one. ", "r²SCAN+rVV10": -0.02, "CCSD(T) on a cluster": -0.03, "HSE06-D3(BJ)": 0.03, "rev-vdW-DF2": -0.08, "RPBE": -0.58, "ωB97M-V": 0.04}], "agreement": {"margin": 0.03, "all methods but RPBE and CCSD(T) on a cluster": {"on_each_member's_sign": {"agree": 1, "disagree": 1}, "on_each_pair's_order": {"agree": 1, "disagree": 0}}, "all methods": {"on_each_member's_sign": {"agree": 0, "disagree": 2}, "on_each_pair's_order": {"agree": 1, "disagree": 0}}, "HSE06-D3(BJ) against r²SCAN+rVV10": {"on_each_member's_sign": {"agree": 1, "disagree": 0, "too_close_to_tell": 1}, "on_each_pair's_order": {"agree": 1, "disagree": 0}, "mean_difference": 0.075, "mean_absolute_difference_as_percent_of_the_mean_size": 21.7, "mean_absolute_difference_in_changes_between_members_as_percent_of_their_mean_size": 7.2}, "rev-vdW-DF2 against r²SCAN+rVV10": {"on_each_member's_sign": {"agree": 1, "disagree": 0, "too_close_to_tell": 1}, "on_each_pair's_order": {"agree": 1, "disagree": 0}, "mean_difference": -0.135, "mean_absolute_difference_as_percent_of_the_mean_size": 39.1, "mean_absolute_difference_in_changes_between_members_as_percent_of_their_mean_size": 21.7}, "ωB97M-V against r²SCAN+rVV10": {"on_each_member's_sign": {"agree": 1, "disagree": 0, "too_close_to_tell": 1}, "on_each_pair's_order": {"agree": 1, "disagree": 0}, "mean_difference": 0.075, "mean_absolute_difference_as_percent_of_the_mean_size": 21.7, "mean_absolute_difference_in_changes_between_members_as_percent_of_their_mean_size": 4.3}, "RPBE against r²SCAN+rVV10": {"on_each_member's_sign": {"agree": 0, "disagree": 1, "too_close_to_tell": 1}, "on_each_pair's_order": {"agree": 1, "disagree": 0}, "mean_difference": -0.79, "mean_absolute_difference_as_percent_of_the_mean_size": 229.0, "mean_absolute_difference_in_changes_between_members_as_percent_of_their_mean_size": 66.7}}}]}